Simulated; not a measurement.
{"formula": "K2Te2O5", "space_group": "P2_1/c", "property": "large polarons", "method": {"name": "r²SCAN, by Fröhlich's model and Feynman's solution of it, from the band masses, the Born charges and the vibrations at Γ", "program": "dft", "known_error": "In our tests on six simple semiconductors and halides, the electrons' coupling lay within 20% of the value that follows from measurements in five (listed by Devreese, arXiv:cond-mat/0004497) and was half of it in CuCl (whose measured phonon we took from memory), and holes, edges of d or f bands and compounds of Pb, Bi or Po weren't tested."}, "notes": ["Spin–orbit coupling is left out. Where an edge is made of the levels of Te, other than s levels, it can change that carrier's mass severalfold, and the other values change with the mass.", "Masses are in electron masses, at the polar phonons' energy from each band edge, and α is the Fröhlich coupling. The model leaves out short-range forces, which can trap a carrier whatever its α.", "Here k is in the reciprocal vectors of the cell that is given.", "The remaining notes are on the crystal's structure and ground state.", "The gap in r²SCAN is typically 20 to 30% too narrow, by our tests."], "caution": "Some of these results are doubtful; see the notes after them.", "values": {"electron_frohlich_coupling": 4.79, "electron_polaron_binding_meV": 213, "electron_polaron_mass_m_e": 5.3, "hole_frohlich_coupling": 6.1, "hole_polaron_binding_meV": null, "hole_polaron_mass_m_e": null, "mean_longitudinal_polar_phonon_meV": 42}, "structure": {"cell": {"a": 7.749, "b": 15.253, "c": 5.489, "beta": 94.09}, "sites": [["K", "4e", 0.1188, 0.1814, 0.2363], ["K", "4e", 0.3726, 0.0675, 0.7667], ["Te", "4e", 0.1204, 0.5627, 0.7515], ["Te", "4e", 0.4165, 0.6835, 0.1956], ["O", "4e", 0.0519, 0.146, 0.7264], ["O", "4e", 0.1439, 0.5614, 0.4169], ["O", "4e", 0.3173, 0.6358, 0.8382], ["O", "4e", 0.4335, 0.0904, 0.267], ["O", "4e", 0.4445, 0.2448, 1.0019]], "relaxed_in": "r²SCAN", "starting_structure": "a calculated one from the Materials Project"}, "ground_state": {"method": "r²SCAN", "program": "dft", "energy_above_hull_meV_per_atom": 0, "magnetic_order": "none"}, "notes_on_the_results": {"notes": ["ε∞ is 3.37 and ε₀ is 13.1, and 1/ε∞ − 1/ε₀, as a mean over directions, is 0.216. The longitudinal polar modes that screen most lie between 18 and 93 meV. One mean stands for them only roughly.", "Electrons, at a point near k = (0.31, 0, 0.4): the conductivity mass is 1.3, and α uses ⟨√m⟩² = 1.4. Summed over the polar modes, α is 4.79, and with a mean phonon of 41 meV the length √(ħ/2mω) is 8.2 Å. The polaron is bound by 213 meV, and its mass is 5.3. With the band's anisotropy, the coupling adds to the polaron's mass, to first order, as α = 5.35 would in a round band. By direction and band, the masses run from about 0.73 to 3.2 or more, so one mass stands for them only roughly.", "Holes, at a point near k = (0.2, 0, −0.25): the conductivity mass is 2.3, and α uses ⟨√m⟩² = 2.2. Summed over the polar modes, α is 6.10, and with a mean phonon of 42 meV the length √(ħ/2mω) is 6.4 Å. The polaron is bound by 284 meV, and its mass is 18. The polaron's binding and mass count as no value, since so strongly coupled a carrier may well trap itself and hop, which a large polaron's model doesn't describe.", "Each band within 0.12 eV of an edge is calculated out to 0.4 Å⁻¹ from it, and interpolated smoothly between the calculated directions. The conductivity mass is from the carriers' mean squared speed in those bands, by Boltzmann's weights. Their kT is set to two fifths of the phonons' energy, so that a parabolic band's current would be carried at that energy.", "For the coupling and the range of masses, a band is taken as a parabola in each direction, which understates α and the polaron's mass where it flattens further out. Where it doesn't reach the phonons' energy, the parabola is fitted where it comes nearest to that, and is rough. In the coupling, a split-off band counts by its Boltzmann factor at 300 K, or is left out if it's over 0.04 eV away and flat in some direction. A polaron's mass is the conductivity mass times the factor that Feynman's whole solution gives for the ellipsoid that best fits its band."]}, "run_times": {"this_property": ["r²SCAN DFPT Γ-point phonons, permittivity and Born charges with their ground state (36 atoms, 18 k-points, further k-points of its own for the field's response): 3.1 min on 16 vCPUs (AMD EPYC).", "r²SCAN single point with band energies, 2 runs (36 atoms, 18 k-points, bands at 197 k-points): 73 to 76 s each on 16 vCPUs (Intel Xeon).", "r²SCAN single point with band energies, 2 runs (36 atoms, 18 k-points, bands at 1 k-point): 29 to 30 s each on 4 vCPUs (Intel Xeon).", "Together these used 94 vCPU-minutes."]}}